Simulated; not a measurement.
{"material": "amorphous SiO₂/largely crystalline HfO₂ with an oxide layer of 75% La and 25% Tc", "family": "dipole layers between amorphous silica and largely crystalline hafnia", "design": {"dopant": "La", "codopant": "Tc", "share": 25}, "added_cations_1e14_per_cm2": {"La": 5.44, "Tc": 1.81}, "method": "Learned potentials made this structure. NEP89 quenched the two films, and PET-MAD relaxed them, and then, with every mass set to 25 u, melted the middle of the stack at 5000 K, held it at 3200 K for 4.5 ps, cooled it to 1400 K in 9 ps and then to 100 K, and relaxed it. r²SCAN at 500 eV (PAW, Γ point, dipole correction) then relaxed it for up to 12 steps, towards 0.12 eV/Å. Atoms tagged 0 stayed where the potentials put them, and those tagged 2 moved as one body. The undoped stacks' and crystalline oxides' values were calculated beforehand in the DFT code, with the same PAW files. A threshold shift is the vacuum step of a blank, which is the same stack with a layer of HfO₂, less this stack's. In trials with Tc alone, no chain of bonds joined the silica to the hafnia in 8 of 11 cells. The shift of such a cell is that of two separate faces with the oxide between them, and not of a bonded gate stack.", "check_against_measurements": "This method missed its check: for six elements, differences between mean shifts were 0.32 V off, where 0.25 was allowed and predicting no change gives 0.44. That supports a large change's direction, and not its size. The other quantities are unchecked. No measured shift was compared for Tc.", "limits": "There is no silicon channel, gate metal or fixed charge, and the layer was put at the interface by hand. The potentials have no explicit long-range electrostatics. PET-MAD's energies favour large dipoles more than r²SCAN's do, so it probably exaggerates differences between layers. The slab's free faces can set its gap. The melt's height is fixed by an assumed volume for each oxide, which the added thickness mostly repeats.", "note": "This is one small glass. Its step scatters from glass to glass by 0.6 to 1.2 V, depending on the layer, so only the mean of many is a prediction. A state's shares are as the DFT code divides it among the atoms, and another division would give other shares.", "zero_of_the_shifts": "The blank only adds HfO₂ to HfO₂, which should shift nothing, yet its vacuum step lies 0.26 ± 0.05 V from that of the stack with no layer, for an unknown cause. So the zero of these shifts is unsure by about that much, and those from the blank were mostly more negative than the measured ones.", "threshold_shift_of_all_cells_V": {"mean": -0.511, "standard_error": 0.071, "cells": 113, "mean_from_the_stack_with_no_layer": -0.247}, "r2SCAN": {"vacuum_step_hafnia_less_silica_eV": -1.232, "slab_gap_eV": 1.15, "highest_filled_state_shares": {"O": 0.92, "Si": 0.01, "Hf": 0.01, "La": 0.05, "Tc": 0.0}, "lowest_empty_state_shares": {"O": 0.47, "Si": 0.0, "Hf": 0.02, "La": 0.02, "Tc": 0.49}, "threshold_shift_V": -0.394, "largest_force_left_eV_per_angstrom": 0.764, "dopants": {"La": {"effective_coordination_number": 5.11, "oxygen_bond_angstrom": 2.396, "share_of_its_oxygens_on_Si": 0.33, "share_of_its_oxygens_on_Hf": 0.33}, "Tc": {"effective_coordination_number": 4.22, "oxygen_bond_angstrom": 1.749, "share_of_its_oxygens_on_Si": 0.0, "share_of_its_oxygens_on_Hf": 0.44}}, "Si_O_Si_bridges": 45, "oxygens_on_one_Si": 6, "O_O_bonds": 0}, "structure_from_the_learned_potentials": {"cell_angstrom": [10.5, 10.5, 30.0], "elements": "O Si O O O O O O O O O O O Si Si Si O O Si Si O O O O Si Si O Si Si O Si O Si O O O O Si O Si Si O O O Si O O O O O Si O O O O O O O Si O Si O Si O O Si Si Si Si O O O O Hf O O O Hf O O O Hf O O Hf O O Hf Hf O O Hf O O O O Hf O O O O Hf Hf O Hf O Hf Hf O Hf O O O Hf O O Hf O O Hf O O O Hf Hf O Hf O O O O Hf Hf O O Hf O O O O O Hf O O La O La O Tc La O O Tc O O O O O O La La O O O La O O O", "tags": "100110001110111100110010000011100110110001111101011010011110000111001100121121222111221122211111122121222221211212221121221121112212211221112221111111111111111111111111", "positions_angstrom": [[4.008, 0.191, 12.31], [8.002, 7.991, 6.006], [7.133, 3.147, 7.377], [7.799, 6.654, 9.442], [0.713, 4.344, 9.663], [8.863, 3.274, 5.469], [6.727, 7.056, 5.619], [1.797, 2.548, 8.456], [8.142, 8.055, 12.355], [4.541, 5.319, 12.547], [4.502, 6.617, 14.765], [3.029, 1.208, 6.542], [5.568, 8.869, 13.025], [5.532, 10.098, 12.019], [8.896, 2.831, 13.535], [3.621, 5.545, 13.884], [7.755, 9.486, 5.344], [6.931, 1.698, 5.12], [4.724, 4.461, 11.195], [2.76, 9.851, 11.714], [6.109, 5.636, 7.752], [7.339, 0.576, 7.48], [7.993, 2.94, 12.153], [2.779, 5.827, 8.357], [5.842, 5.8, 6.165], [6.678, 1.872, 8.247], [9.803, 2.257, 7.924], [6.895, 0.259, 5.921], [4.524, 9.031, 9.489], [2.16, 6.136, 13.376], [1.679, 7.167, 12.222], [10.271, 7.116, 8.137], [10.006, 3.238, 6.606], [9.575, 10.228, 11.917], [5.809, 5.25, 10.304], [5.298, 10.439, 5.924], [1.914, 6.482, 10.764], [6.77, 2.206, 11.404], [10.113, 4.796, 7.052], [2.876, 5.554, 6.758], [8.895, 7.682, 8.795], [7.076, 2.002, 9.807], [8.086, 2.132, 14.774], [5.621, 9.787, 10.414], [9.417, 8.627, 11.631], [3.308, 6.333, 18.88], [8.03, 8.326, 7.59], [3.298, 4.288, 10.434], [1.516, 6.285, 6.173], [2.566, 8.506, 12.619], [0.052, 0.996, 11.802], [4.183, 9.732, 8.089], [6.577, 0.812, 12.227], [0.881, 2.665, 5.957], [4.234, 6.1, 6.034], [9.391, 8.608, 9.998], [1.545, 0.38, 11.775], [3.098, 9.199, 10.267], [2.132, 5.218, 9.765], [3.01, 3.944, 6.564], [10.464, 6.344, 6.713], [6.355, 4.455, 5.349], [4.367, 0.51, 7.127], [9.349, 4.256, 14.108], [10.442, 1.873, 10.429], [6.225, 6.331, 9.199], [2.219, 2.569, 6.876], [7.271, 3.165, 5.764], [0.367, 2.774, 9.175], [5.152, 7.559, 9.259], [9.401, 7.14, 5.707], [5.075, 1.674, 8.03], [5.586, 1.915, 19.217], [9.168, 10.086, 24.452], [5.87, 7.132, 19.191], [0.484, 7.267, 21.173], [5.668, 8.622, 23.059], [9.133, 5.786, 20.708], [2.168, 0.845, 22.872], [2.169, 3.371, 23.061], [7.419, 0.88, 24.828], [0.224, 8.458, 19.473], [4.149, 8.238, 17.255], [9.0, 7.206, 19.271], [7.418, 7.504, 23.349], [3.917, 6.13, 24.82], [0.835, 4.03, 17.363], [3.945, 3.225, 19.607], [2.169, 10.088, 24.454], [3.92, 8.938, 24.88], [9.166, 0.84, 22.869], [5.67, 0.578, 20.73], [0.389, 8.808, 17.265], [9.052, 9.693, 19.152], [0.423, 1.963, 21.207], [7.4, 1.98, 21.157], [7.384, 3.187, 19.413], [3.919, 0.88, 24.824], [2.169, 8.621, 23.061], [3.969, 9.964, 20.804], [5.669, 6.097, 22.867], [2.186, 5.871, 20.767], [3.918, 2.255, 23.353], [9.168, 3.366, 23.064], [5.669, 4.839, 24.449], [7.415, 3.69, 24.879], [3.917, 7.506, 23.351], [0.335, 3.21, 19.598], [7.417, 8.938, 24.876], [4.082, 8.452, 19.255], [3.911, 1.955, 21.225], [0.42, 3.687, 24.879], [3.506, 4.104, 17.478], [5.669, 10.089, 24.452], [9.17, 8.617, 23.061], [0.416, 6.128, 24.829], [9.142, 0.596, 20.746], [5.637, 4.451, 19.153], [9.172, 6.09, 22.868], [2.19, 0.455, 20.685], [2.163, 6.094, 22.87], [3.919, 3.689, 24.878], [0.319, 4.681, 21.041], [7.423, 8.507, 19.685], [0.418, 7.5, 23.354], [2.127, 4.238, 19.533], [5.651, 5.812, 20.761], [0.368, 9.964, 20.89], [0.419, 8.937, 24.88], [7.418, 6.131, 24.82], [2.214, 1.785, 19.168], [2.168, 4.838, 24.452], [7.417, 2.253, 23.354], [9.185, 1.924, 19.253], [3.959, 4.668, 21.088], [0.419, 2.252, 23.353], [5.668, 3.372, 23.058], [9.167, 9.892, 15.387], [7.338, 2.939, 17.391], [2.148, 9.182, 19.296], [5.671, 0.846, 22.872], [9.169, 4.837, 24.452], [0.416, 0.878, 24.824], [7.404, 4.709, 20.919], [5.221, 5.977, 17.105], [0.428, 1.132, 16.678], [2.729, 2.495, 15.962], [4.395, 0.992, 15.819], [2.023, 5.439, 17.714], [8.833, 4.283, 16.343], [2.14, 6.366, 16.331], [1.467, 9.831, 14.916], [0.216, 10.041, 16.069], [10.247, 1.949, 13.078], [6.348, 9.19, 15.602], [5.368, 3.018, 11.519], [0.907, 6.39, 18.824], [3.896, 7.255, 21.14], [7.413, 9.949, 21.104], [6.716, 0.912, 16.232], [7.048, 7.462, 14.183], [9.143, 4.407, 19.084], [0.177, 7.745, 12.215], [7.385, 7.232, 21.273], [4.102, 9.115, 15.133], [7.264, 5.924, 16.067], [3.374, 4.155, 14.651], [5.818, 9.683, 19.104]]}, "structure_after_r2SCAN": {"cell_angstrom": [10.5, 10.5, 30.0], "elements": "O Si O O O O O O O O O O O Si Si Si O O Si Si O O O O Si Si O Si Si O Si O Si O O O O Si O Si Si O O O Si O O O O O Si O O O O O O O Si O Si O Si O O Si Si Si Si O O O O Hf O O O Hf O O O Hf O O Hf O O Hf Hf O O Hf O O O O Hf O O O O Hf Hf O Hf O Hf Hf O Hf O O O Hf O O Hf O O Hf O O O Hf Hf O Hf O O O O Hf Hf O O Hf O O O O O Hf O O La O La O Tc La O O Tc O O O O O O La La O O O La O O O", "tags": "100110001110111100110010000011100110110001111101011010011110000111001100121121222111221122211111122121222221211212221121221121112212211221112221111111111111111111111111", "positions_angstrom": [[3.899, 0.279, 12.155], [8.002, 7.991, 6.006], [7.133, 3.147, 7.377], [7.823, 6.632, 9.438], [0.687, 4.343, 9.646], [8.863, 3.274, 5.469], [6.727, 7.056, 5.619], [1.797, 2.548, 8.456], [8.006, 8.037, 12.326], [4.51, 5.501, 12.349], [4.383, 6.734, 14.58], [3.029, 1.208, 6.542], [5.471, 9.074, 13.1], [5.438, 10.204, 11.995], [8.922, 2.911, 13.422], [3.605, 5.637, 13.683], [7.755, 9.486, 5.344], [6.931, 1.698, 5.12], [4.704, 4.502, 11.106], [2.697, 9.839, 11.639], [6.109, 5.636, 7.752], [7.339, 0.576, 7.48], [8.026, 3.005, 12.04], [2.779, 5.827, 8.357], [5.842, 5.8, 6.165], [6.678, 1.872, 8.247], [9.803, 2.257, 7.924], [6.895, 0.259, 5.921], [4.529, 9.024, 9.484], [2.082, 6.107, 13.268], [1.573, 7.185, 12.157], [10.271, 7.116, 8.137], [10.006, 3.238, 6.606], [9.457, 10.251, 11.918], [5.828, 5.191, 10.211], [5.298, 10.439, 5.924], [1.825, 6.512, 10.703], [6.746, 2.283, 11.385], [10.113, 4.796, 7.052], [2.876, 5.554, 6.758], [8.895, 7.682, 8.795], [7.038, 2.015, 9.807], [8.031, 2.189, 14.572], [5.596, 9.817, 10.419], [9.289, 8.634, 11.637], [2.367, 5.905, 18.616], [8.03, 8.326, 7.59], [3.254, 4.293, 10.414], [1.516, 6.285, 6.173], [2.483, 8.516, 12.588], [-0.022, 0.978, 11.751], [4.183, 9.732, 8.089], [6.485, 0.917, 12.249], [0.881, 2.665, 5.957], [4.234, 6.1, 6.034], [9.346, 8.63, 10.001], [1.45, 0.325, 11.709], [3.082, 9.137, 10.234], [2.092, 5.228, 9.741], [3.01, 3.944, 6.564], [10.464, 6.344, 6.713], [6.355, 4.455, 5.349], [4.367, 0.51, 7.127], [9.355, 4.298, 14.076], [10.401, 1.871, 10.398], [6.253, 6.334, 9.182], [2.219, 2.569, 6.876], [7.271, 3.165, 5.764], [0.356, 2.775, 9.16], [5.192, 7.568, 9.272], [9.401, 7.14, 5.707], [5.075, 1.674, 8.03], [4.875, 1.434, 18.918], [8.435, 9.515, 24.155], [5.098, 6.598, 18.923], [-0.163, 6.652, 20.684], [4.935, 8.052, 22.762], [8.47, 5.24, 20.404], [1.435, 0.274, 22.575], [1.436, 2.8, 22.763], [6.686, 0.309, 24.531], [-0.541, 8.005, 19.115], [3.452, 7.791, 17.044], [8.28, 6.684, 19.005], [6.684, 6.933, 23.052], [3.184, 5.559, 24.523], [0.307, 3.601, 16.715], [3.23, 2.688, 19.165], [1.436, 9.517, 24.156], [3.186, 8.367, 24.583], [8.433, 0.269, 22.572], [4.905, 0.069, 20.442], [-0.36, 8.579, 16.956], [8.271, 9.184, 18.869], [-0.334, 1.381, 20.946], [6.65, 1.431, 20.856], [6.668, 2.684, 19.094], [3.186, 0.309, 24.526], [1.436, 8.05, 22.764], [3.202, 9.411, 20.584], [4.936, 5.526, 22.57], [1.522, 5.253, 20.527], [3.185, 1.684, 23.056], [8.435, 2.795, 22.767], [4.935, 4.268, 24.152], [6.682, 3.119, 24.582], [3.184, 6.935, 23.053], [-0.36, 2.575, 19.361], [6.684, 8.367, 24.578], [3.326, 7.935, 19.033], [3.168, 1.41, 20.882], [-0.313, 3.116, 24.582], [2.927, 3.495, 17.152], [4.936, 9.518, 24.155], [8.437, 8.046, 22.764], [-0.317, 5.557, 24.532], [8.356, 0.047, 20.468], [4.92, 3.961, 18.856], [8.439, 5.519, 22.571], [1.444, -0.096, 20.423], [1.43, 5.523, 22.573], [3.186, 3.118, 24.581], [-0.33, 4.085, 20.773], [6.659, 7.988, 19.407], [-0.315, 6.93, 23.057], [1.287, 3.836, 18.99], [4.958, 5.262, 20.467], [-0.402, 9.401, 20.6], [-0.314, 8.366, 24.583], [6.685, 5.56, 24.523], [1.394, 1.309, 18.946], [1.435, 4.267, 24.155], [6.684, 1.682, 23.057], [8.438, 1.418, 18.991], [3.195, 4.071, 20.692], [-0.314, 1.681, 23.056], [4.935, 2.801, 22.761], [8.753, 9.569, 14.806], [6.666, 2.692, 17.059], [1.399, 8.705, 18.998], [4.938, 0.275, 22.574], [8.435, 4.266, 24.155], [-0.317, 0.307, 24.527], [6.734, 4.159, 20.577], [4.606, 5.491, 16.767], [-0.726, 0.835, 16.644], [2.42, 2.472, 15.186], [3.958, 0.933, 15.291], [1.25, 4.986, 17.344], [8.306, 4.153, 16.206], [1.975, 5.692, 15.988], [1.092, 10.042, 15.008], [-0.427, 9.885, 15.83], [10.272, 1.987, 13.025], [5.938, 9.171, 15.728], [5.346, 3.092, 11.553], [-0.043, 6.06, 17.774], [3.172, 6.665, 20.868], [6.661, 9.393, 20.847], [6.314, 0.905, 15.559], [6.872, 7.59, 14.271], [8.55, 3.903, 18.773], [0.08, 7.771, 12.207], [6.644, 6.665, 20.969], [3.666, 9.002, 15.138], [6.751, 5.765, 15.914], [3.604, 4.235, 14.477], [5.033, 9.152, 18.915]]}, "run_times": ["melt and quench of 2 cells with the learned potential PET-MAD, 64 runs (168 atoms): 2,134 to 11,784 s each on 4 vCPUs (AMD EPYC, Intel Xeon).", "r²SCAN relaxation, 128 runs (168 atoms): 155 to 1,141 s each on 16 vCPUs (AMD EPYC, Intel Xeon).", "HSE06 single point, 4 runs (168 atoms): 984 to 2,833 s each on 16 vCPUs (AMD EPYC, Intel Xeon)."]}